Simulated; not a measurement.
{"formula": "CaC2", "space_group": "I4/mmm", "property": "relaxed structure and ground state", "method": {"name": "BLYP", "program": "dft", "in_general": "The crystal is relaxed with density functional theory in a plane-wave PAW code, using BLYP, a GGA functional, with spin. DFT starts from a learned potential's guess (PET-MAD or PET-OMat) where that lies near the starting structure, and from the starting structure too where the guess goes far. A few collinear magnetic orders are tried wherever a moment survives, and the relaxation keeps the starting symmetry unless such an order lowers it. All this is at 0 K, for perfectly ordered crystals, without zero-point energy, spin–orbit coupling, a Hubbard U or long-range dispersion forces."}, "structure": {"cell": {"a": 3.959, "c": 6.418}, "sites": [["Ca", "2a", 0, 0, 0], ["C", "4e", 0, 0, 0.4022]], "relaxed_in": "BLYP", "starting_structure": "a calculated one from the Materials Project", "before_relaxation": {"space_group": "I4/mmm", "cell": {"a": 3.869, "c": 6.404}, "sites": [["Ca", "2a", 0, 0, 0], ["C", "4e", 0, 0, 0.4021]]}}, "values": {"volume_Å3_per_atom": 16.77, "density_g_per_cm3": 2.12, "formation_energy_eV_per_atom": -0.205, "band_gap_eV": 1.73, "least_direct_gap_eV": 2.67, "magnetic_order": "none"}, "notes_on_the_results": {"notes": ["Relaxed CaC₂: space group I4/mmm, 3 atoms in the primitive cell, 16.77 Å³ per atom, 2.12 g/cm³", "Neighbours: Ca has 10 C (2 at 2.58 and 8 at 2.87 Å). C has 1 C at 1.26 Å and 5 Ca (1 at 2.58 and 4 at 2.87 Å). The shortest Ca–Ca distance is 3.96 Å.", "Formation energy: −0.205 eV per atom, from fcc Ca (space group Fm-3m) and graphite (space group P6_3/mmc).", "Magnetism: no moments survive from a start with parallel spins.", "Band gap (BLYP): 1.73 eV, indirect, from a point near k = (0, 0, 0.83) to the zone-boundary point k = (0.5, 0.5, 0). The least direct gap is 2.67 eV, at the zone-boundary point k = (0.5, 0.5, 0). Here k is in the reciprocal axes of the conventional cell."]}, "run_times": {"this_calculation": ["BLYP single point, 2 runs (3 atoms): 3 s (200 k-points, spin-polarised) and 4 s (800 k-points) on 4 vCPUs (Intel Xeon).", "BLYP relaxation (3 atoms, 200 k-points, 5 steps): 4 s on 4 vCPUs (Intel Xeon).", "BLYP single point with band energies, 2 runs (3 atoms, 200 k-points): 3 s (bands at 105 k-points) and 3 s (bands at 17 k-points) on 4 vCPUs (Intel Xeon).", "Together these used 68 vCPU-seconds."]}}